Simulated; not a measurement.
{"formula": "CsTbCdSe3", "space_group": "Cmcm", "property": "relaxed structure and ground state", "method": {"name": "AM05", "program": "VASP 6.6.1", "in_general": "The crystal is relaxed with density functional theory in VASP, a plane-wave PAW code, using AM05, a GGA functional, with spin. DFT starts from a learned potential's guess (PET-MAD or PET-OMat) where that lies near the starting structure, and from the starting structure too where the guess goes far. A few collinear magnetic orders are tried wherever a moment survives, and the relaxation keeps the starting symmetry unless such an order lowers it. All this is at 0 K, for perfectly ordered crystals, without zero-point energy, spin–orbit coupling, a Hubbard U or long-range dispersion forces. VASP gives the energies, forces and stresses, and our own optimiser moves the atoms and the cell, with the stress corrected for the finite cutoff.", "caveats": ["Holding 4f in the core can leave false steps in formation energy against La and Lu, which keep it in the valence. We haven't measured them in AM05. A frozen 4f shell overstates the lanthanides' contraction. In our r²SCAN tests against measured cells, insulators' volumes were typically 2% too large with Pr or Nd and 1 to 2% too small with Dy to Tm, against 0.5% too large with Y, La or Lu.", "Our PAW files hold the 4f electrons of Tb in the core, as those of a trivalent ion, so its 4f moments and levels are left out unless a method treats that shell by name."]}, "notes": ["Tb is calculated as trivalent, with its 4f electrons held in the core, so their moment and levels are left out.", "Holding 4f in the core can leave false steps in formation energy against La and Lu, which keep it in the valence. We haven't measured them in AM05. A frozen 4f shell overstates the lanthanides' contraction. In our r²SCAN tests against measured cells, insulators' volumes were typically 2% too large with Pr or Nd and 1 to 2% too small with Dy to Tm, against 0.5% too large with Y, La or Lu."], "values": {"volume_Å3_per_atom": 31.68, "density_g_per_cm3": 5.6, "formation_energy_eV_per_atom": -1.355, "band_gap_eV": 2.12, "least_direct_gap_eV": 2.12, "magnetic_order_without_4f_moments": "none"}, "structure": {"cell": {"a": 4.254, "b": 16.184, "c": 11.044}, "sites": [["Cs", "4c", 0, 0.2542, 0.25], ["Tb", "4a", 0, 0, 0], ["Cd", "4c", 0, 0.5371, 0.25], ["Se", "4c", 0, 0.9381, 0.25], ["Se", "8f", 0, 0.3831, 0.547]], "relaxed_in": "AM05", "starting_structure": "a measured one from the Crystallography Open Database", "before_relaxation": {"space_group": "Cmcm", "cell": {"a": 4.261, "b": 15.832, "c": 11.11}, "sites": [["Cs", "4c", 0, 0.2574, 0.25], ["Tb", "4a", 0, 0, 0], ["Cd", "4c", 0, 0.5416, 0.25], ["Se", "4c", 0, 0.9402, 0.25], ["Se", "8f", 0, 0.3793, 0.546]]}}, "measured": ["Measured at 153 K: a = 4.261 Å, b = 15.832 Å and c = 11.110 Å (Mitchell et al., Inorganic Chemistry, 2003; COD 4313793). The relaxed volume is 1.4% larger. In the measured cell, the relaxed fractional coordinates put every atom within 0.08 Å of its measured place."], "notes_on_the_results": {"notes": ["Relaxed CsTbCdSe₃: space group Cmcm, 12 atoms in the primitive cell, 31.68 Å³ per atom, 5.60 g/cm³", "Neighbours: Cs has 8 Se (2 at 3.66, 4 at 3.81 and 2 at 3.89 Å). Tb has 6 Se (4 at 2.89 and 2 at 2.94 Å) [TbSe₆ octahedron, angles 85 to 95°]. Cd has 4 Se (2 at 2.59 and 2 at 2.66 Å) [CdSe₄ tetrahedron, angles 106 to 120°]. Se1 has 2 Cd at 2.66 Å (106° apart), 2 Tb at 2.94 Å and 2 Cs at 3.66 Å. Se2 has 1 Cd at 2.59 Å, 2 Tb at 2.89 Å and 3 Cs (2 at 3.81 and 1 at 3.89 Å). The shortest Tb–Cd distance is 3.54 Å.", "Formation energy: −1.355 eV per atom, from bcc Cs (space group Im-3m), hcp Tb (space group P6_3/mmc), hcp Cd (space group P6_3/mmc) and trigonal Se (space group P3_121).", "Magnetism: no moments survive from a start with parallel spins. Tb's 4f moment is left out, since its 4f electrons are held in the core.", "Band gap (AM05): 2.12 eV, direct, at Γ."]}, "run_times": {"this_calculation": ["VASP, AM05 single point, 2 runs (12 atoms): 54 s (20 k-points, spin-polarised, light settings) and 90 s (81 k-points) on 16 vCPUs.", "The learned potential PET-OMat, finite-difference Hessian to precondition DFT's relaxation (12 atoms): 11 s on 4 vCPUs (AMD EPYC).", "VASP, AM05 relaxation (12 atoms, 20 k-points, 3 steps): 2.3 min on 16 vCPUs (AMD EPYC).", "VASP, AM05 single point with band energies (12 atoms, 24 k-points, bands at 53 k-points): 99 s on 16 vCPUs (AMD EPYC).", "Together these used 1.7 vCPU-hours."]}}